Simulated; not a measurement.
{"formula": "VMoPt4", "space_group": "P4/mmm", "property": "plasma frequency and Fermi velocity", "method": {"name": "r²SCAN", "program": "The DFT code and BoltzTraP2 26.3.1", "known_error": "In our tests on 28 metals, its plasma frequencies missed the measured ones by 13% in the median and were mostly too high, most of all in the magnets Fe and FeSn, at 1.7 and 2.6 times the measured."}, "notes": ["BoltzTraP2 interpolated the bands from 7650 irreducible k-points. The sums over the Fermi surface are at 300 K, without spin–orbit coupling. The plasma frequency is Drude's, unscreened. All electrons are taken to have one mean free path λ, which isn't calculated. Correlations that make electrons heavier are left out.", "These are the figures of the magnetic order that is given, and can change much with that order."], "caution": "The crystal's structure or ground state is in some doubt; see the notes after the results.", "structure": {"cell": {"a": 2.744, "c": 11.889}, "sites": [["V", "1a", 0, 0, 0], ["Mo", "1d", 0.5, 0.5, 0.5], ["Pt", "2g", 0, 0, 0.3374], ["Pt", "2h", 0.5, 0.5, 0.1556]], "relaxed_in": "r²SCAN", "starting_structure": "a calculated one from the Alexandria database"}, "values": {"plasma_frequency_eV": 4.99, "rms_fermi_velocity_1e5_m_per_s": 4.99, "resistivity_times_mean_free_path_1e-16_ohm_m2": 12.0, "lowest_plasma_frequency_eV": 2.63, "highest_plasma_frequency_eV": 5.82, "resistivity_times_mean_free_path_along_best_axis_1e-16_ohm_m2": 9.1, "resistivity_times_mean_free_path_along_worst_axis_1e-16_ohm_m2": 33.0}, "ground_state": {"method": "r²SCAN", "program": "dft", "energy_above_hull_meV_per_atom": 26, "magnetic_order": "antiferromagnetic"}, "notes_on_the_results": {"notes": ["The plasma frequency is 5.82 eV in the ab plane and 2.63 along c, with a root mean square of 4.99. On their own k-mesh, these sums have 0.57 states per eV and atom at the Fermi level.", "The resistivity times λ is 9.10 × 10⁻¹⁶ Ω m² in the ab plane and 33.0 along c, with a harmonic mean of 12.0.", "The remaining notes are on the crystal's structure and ground state.", "Only some starts reach its moments, and DFT often gives such a metal moments that the real one lacks, so this one's may not be real."]}, "run_times": {"this_property": ["r²SCAN single point with band energies, 69 runs (24 atoms, 392 k-points, spin-polarised): from 69 s (bands at 36 k-points) to 5.2 min (bands at 225 k-points) on 16 vCPUs, summing to 2.7 h.", "BoltzTraP2, band interpolation and Boltzmann transport, 6 runs (24 atoms): from 8 s (44 bands, 36 irreducible k-points) to 68 s (46 bands, 2,775 irreducible k-points) on 4 vCPUs (Intel Xeon), summing to 2.2 min.", "BoltzTraP2, band interpolation and Boltzmann transport (24 atoms, 46 bands, 7,650 irreducible k-points): 8.7 min on 32 vCPUs (AMD EPYC).", "Together these used 47 vCPU-hours."]}}